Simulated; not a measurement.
{"formula": "LiTmO2", "space_group": "Pnma", "property": "refractive index and optical absorption", "method": {"name": "r²SCAN by independent particles, moved to HSE06's gap, without excitons, local fields, phonons or spin–orbit coupling", "program": "our DFT code", "known_error": "We have no test with 4f electrons held in the core, and in our tests on 54 other crystals with direct gaps over 1.2 eV, it missed the refractive index measured below the gap by 3% on average."}, "notes": ["The 4f electrons of Tm are held in the core, so every transition from or to them is missing, and the real crystal can absorb light below these onsets.", "The onsets share the error of HSE06's gap. In our tests on 19 crystals other than halides to which it gave over 6 eV, HSE06 missed the measured gap, mostly an edge of absorption, by 0.65 eV on average, and was usually too narrow.", "Coordinates of k are in the reciprocal axes of the conventional cell.", "The remaining notes are on the crystal's structure and ground state.", "Tm is calculated as trivalent, with its 4f electrons held in the core, so their moment and levels are left out. Its PAW file is pslibrary's, regenerated with an added f projector that was set by agreement with VASP.", "Tm's empty 4f level may really lie below the conduction band, and narrow the gap.", "The gap in r²SCAN is usually too narrow, unless a real 4f level lies inside it."], "caution": "The crystal's structure or ground state is in some doubt; see the notes after the results.", "values": {"refractive_index_at_long_wavelengths": 1.82, "electronic_permittivity": 3.32, "refractive_index_at_589_nm": 1.85, "refractive_index_at_589_nm_by_polarisation": {"along a": 1.84, "along b": 1.88, "along c": 1.81}, "birefringence_at_long_wavelengths": 0.063, "birefringence_at_589_nm": 0.067, "abbe_number": 49, "onset_of_direct_absorption_at_1_per_μm_eV": 6.48, "onset_above_band_gap_eV": 0.04, "onset_of_direct_absorption_at_10_per_μm_eV": 7.02, "direct_absorption_at_589_nm_per_μm": 0, "efficiency_of_an_ideal_solar_cell_0.5_μm_thick_by_direct_absorption_percent": 0.0}, "structure": {"cell": {"a": 10.918, "b": 3.298, "c": 5.218}, "sites": [["Li", "4c", 0.0692, 0.25, 0.0962], ["Tm", "4c", 0.3601, 0.25, 0.0474], ["O", "4c", 0.0256, 0.25, 0.7396], ["O", "4c", 0.2089, 0.25, 0.3144]], "relaxed_in": "r²SCAN", "starting_structure": "a calculated one from the Open Quantum Materials Database"}, "ground_state": {"method": "r²SCAN", "program": "our DFT code", "energy_above_hull_meV_per_atom": 0, "magnetic_order_without_4f_moments": "none"}, "notes_on_the_results": {"notes": ["Every transition is moved up by 0.95 eV, which makes the least direct gap 6.48 eV, as in HSE06. The band gap in HSE06 is 6.44 eV, and without phonons nothing is absorbed between the two.", "The transition across r²SCAN's least direct gap, at a point near k = (0, 0, 0.06), is weak: its Kane energy 2|p|²/m is 0.25 eV, as a mean over polarisations (0.00 along a, 0.00 along b and 0.75 along c). The first transition at that point whose mean Kane energy is 1 eV or more lies 0.07 eV higher.", "The polarisations' onsets lie close together: their spread, from where one reaches 1 per μm to where all do, is 0.03 eV.", "Up to 13 eV, the mean ε₂, smoothed by 0.1 eV, has peaks of 3.8 at 7.7 eV and 5.0 at 9.4 eV.", "The remaining notes are on the crystal's structure and ground state.", "Only estimates put some other structures of this formula higher, so one may still be lower. They rest partly on a stored DFT result in VASP's r²SCAN, shifted by a fit to the scale of our DFT code's r²SCAN, and partly on a structure that a learned potential relaxed, and DFT didn't."]}, "run_times": {"this_property": ["Our DFT code, HSE06 single point with band energies (16 atoms, 24 k-points, bands at 6 k-points): 50 s on 16 vCPUs (Intel Xeon).", "Our DFT code, r²SCAN single point with independent-particle optics (16 atoms, 100 k-points, 50-point k-mesh for the optics, 118 bands, k·p interpolation between the k-points): 88 s on 4 vCPUs (Intel Xeon).", "Our DFT code, r²SCAN single point with independent-particle optics (16 atoms, 100 k-points, 1 k-point for the optics, 51 empty bands): 30 s on 4 vCPUs (Intel Xeon).", "Together these used 21 vCPU-minutes."]}}